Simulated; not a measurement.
{"formula": "C6H4N8O3", "space_group": "C2/c", "property": "refractive index and optical absorption", "method": {"name": "r²SCAN+rVV10 by independent particles, moved to HSE06's gap, without excitons, local fields, phonons or spin–orbit coupling", "program": "dft", "known_error": "In our tests on three crystals of molecules or rare-gas atoms the refractive index was 6 to 9% too high, partly because their relaxed cells are denser than the measured ones."}, "notes": ["Local fields, which are strong in a molecule or a molecular ion, would lower the index most along its bonds, and can halve the birefringence, though they hardly changed a carbonate's.", "The onsets rest on HSE06's gap, which is too narrow in such crystals, and leave out excitons, which lower a real edge and so take back much of that error, or reverse it. In our two tests, that gap lay 0.3 and 0.4 eV above the measured edge of absorption.", "Coordinates of k are in the reciprocal axes of the conventional cell.", "The remaining notes are on the crystal's structure and ground state.", "In a crystal of molecules, the gap in r²SCAN+rVV10 was typically 35 to 45% narrower than by G₀W₀ in our tests."], "values": {"refractive_index_at_long_wavelengths": 1.81, "electronic_permittivity": 3.28, "refractive_index_at_589_nm": 1.87, "refractive_index_at_589_nm_by_polarisation": {"at 52° from c": 1.51, "at 36° from a": 1.94, "along b": 2.11}, "birefringence_at_long_wavelengths": 0.525, "birefringence_at_589_nm": 0.598, "abbe_number": 17, "onset_of_direct_absorption_at_1_per_μm_eV": 3.72, "onset_above_band_gap_eV": 0.15, "onset_of_direct_absorption_at_10_per_μm_eV": 3.74, "direct_absorption_at_589_nm_per_μm": 0, "efficiency_of_an_ideal_solar_cell_0.5_μm_thick_by_direct_absorption_percent": 0.5}, "structure": {"cell": {"a": 7.029, "b": 10.666, "c": 11.962, "beta": 105.73}, "sites": [["C", "8f", 0.0627, 0.1197, 0.2117], ["C", "8f", 0.139, 0.0226, 0.1519], ["C", "8f", 0.2109, 0.4624, 0.9089], ["H", "8f", -0.0029, 0.3655, 0.9571], ["H", "8f", 0.1315, 0.2796, 0.8793], ["O", "4e", 0, 0.3083, 0.25], ["O", "8f", 0.164, 0.1484, 0.5657], ["N", "8f", 0.0671, 0.0908, 0.6347], ["N", "8f", 0.0994, 0.2367, 0.1909], ["N", "8f", 0.097, 0.3624, 0.9095], ["N", "8f", 0.1994, 0.4313, 0.463]], "relaxed_in": "r²SCAN+rVV10", "starting_structure": "a measured one from the Crystallography Open Database"}, "ground_state": {"method": "r²SCAN+rVV10", "program": "dft", "energy_above_hull_meV_per_atom": 548, "magnetic_order": "none"}, "notes_on_the_results": {"notes": ["Every transition is moved up by 0.99 eV, which makes the least direct gap 3.72 eV, as in HSE06. The band gap in HSE06 is 3.57 eV, and without phonons nothing is absorbed between the two.", "The transition across r²SCAN+rVV10's least direct gap, at a point near k = (0, 0.6, 0), is weak: its Kane energy 2|p|²/m is 0.11 eV, as a mean over polarisations. The first transition at that point whose mean Kane energy is 1 eV or more lies 1.65 eV higher. But absorption is strong just above that gap, so the transition across the least direct gap doesn't describe the edge.", "Some polarisation reaches 1 per μm at 3.72 eV, and at 3.91 eV all of them do, a spread of 0.19 eV. The first polarisation lies along b and the last at 42° from a, 90° apart.", "Up to 11 eV, the mean ε₂, smoothed by 0.1 eV, has 6 peaks, of which the lowest in energy and the most prominent are 2.7 at 4.1 eV, 4.1 at 5.4 eV, 3.1 at 5.9 eV and 3.2 at 7.8 eV.", "The remaining notes are on the crystal's structure and ground state.", "Its volume ends 7% smaller than in the measured structure from which it began. The calculation leaves out thermal and zero-point expansion."]}, "run_times": {"this_property": ["HSE06 single point with band energies, 2 runs (42 atoms, 30 k-points): 25 s (bands at 7 k-points) and 26 s (bands at 1 k-point) on 16 vCPUs (AMD EPYC).", "r²SCAN+rVV10 single point with independent-particle optics (42 atoms, 45 k-points, 190 bands, k·p interpolation between the k-points): 24 s on 16 vCPUs (AMD EPYC).", "r²SCAN+rVV10 single point with independent-particle optics (42 atoms, 45 k-points, 1 k-point for the optics, 60 empty bands): 18 s on 16 vCPUs (AMD EPYC).", "Together these used 25 vCPU-minutes."]}}